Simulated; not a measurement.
{"formula": "Sc6Ni18Ge11", "space_group": "Immm", "property": "Bader charges", "method": {"name": "r²SCAN, with Bader's analysis of the density", "program": "our DFT code", "known_error": "In our tests on over 100 crystals, our DFT code's and VASP's mean charges of an element differed by 0.01 e in the median, and by about 0.3 e at most, in perchlorates, where our DFT code's match a calculation with all the electrons."}, "notes": ["Sites are numbered by element in the order of the structure's list, and are given only where an element's atoms differ by 0.05 e or more.", "A Bader charge is not an oxidation state: in a salt it's usually smaller, and in an alloy it also counts how the atoms share the space.", "Our own script averages the atoms' charges, and gives any maximum of the density on a bond between two like atoms of a non-metal or metalloid to those atoms.", "Electrons between the atoms, as in an electride, count as an atom's unless the density has a maximum there."], "values": {"mean_charges_e": {"Sc": 1.58, "Ni": -0.37, "Ge": -0.25}, "charges_of_unlike_sites_e": {"Sc1": 1.54, "Sc2": 1.6, "Sc3": 1.6, "Sc4": 1.57, "Ni1": -0.39, "Ni2": -0.17, "Ni3": -0.39, "Ni4": -0.41, "Ni5": -0.32, "Ni6": -0.35, "Ni7": -0.53, "Ni8": -0.27, "Ge1": -0.11, "Ge2": -0.42, "Ge3": 0.01, "Ge4": -0.1, "Ge5": -0.3, "Ge6": -0.32, "Ge7": -0.29}, "mean_basin_volumes_Å3": {"Sc": 10.3, "Ni": 12.9, "Ge": 15.1}}, "structure": {"cell": {"a": 8.141, "b": 12.423, "c": 18.193}, "sites": [["Sc", "4i", 0, 0, 0.1305], ["Sc", "4i", 0, 0, 0.3104], ["Sc", "8l", 0, 0.3165, 0.2806], ["Sc", "8n", 0.2052, 0.3183, 0], ["Ni", "4g", 0, 0.1184, 0], ["Ni", "4j", 0.5, 0, 0.0671], ["Ni", "8l", 0, 0.1677, 0.4232], ["Ni", "8l", 0, 0.4007, 0.1142], ["Ni", "8m", 0.2345, 0, 0.4243], ["Ni", "8m", 0.3355, 0, 0.292], ["Ni", "16o", 0.167, 0.1534, 0.2174], ["Ni", "16o", 0.2204, 0.3524, 0.4153], ["Ge", "2c", 0.5, 0.5, 0], ["Ge", "2d", 0.5, 0, 0.5], ["Ge", "4e", 0.2289, 0, 0], ["Ge", "4h", 0, 0.3218, 0.5], ["Ge", "8l", 0, 0.2151, 0.1143], ["Ge", "8m", 0.3234, 0, 0.1692], ["Ge", "16o", 0.2344, 0.1677, 0.3432]], "relaxed_in": "r²SCAN", "starting_structure": "a calculated one from the Materials Project"}, "ground_state": {"method": "r²SCAN", "program": "our DFT code", "energy_above_hull_meV_per_atom": 0, "magnetic_order": "none"}, "run_times": {"this_property": ["Our DFT code, r²SCAN single point with Bader charges (70 atoms, 96 k-points): 8.5 min on 16 vCPUs (Intel Xeon)."]}}